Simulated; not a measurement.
{"material": "amorphous Zr₅₈Ti₂₆Si₁₁Hf₅ oxide", "family": "amorphous high-κ oxides", "design": {"base": "Zr", "second": "Si", "second_percent": 11, "third": "Ti", "third_percent": 26, "fourth": "Hf", "fourth_percent": 5, "nitrogen": 0}, "nominal_atomic_percent": {"Hf": 1.67, "O": 66.67, "Si": 3.67, "Ti": 8.67, "Zr": 19.33}, "method": "One cell of this glass, which learned potentials quenched from the melt and DFT then relaxed. One cell's values scatter about the glass's. Springs kept the hot anions from pairing. So fast a quench leaves more disorder than a real glass has, and the composition may really crystallise or unmix. VASP then calculated the cells in r²SCAN+rVV10 at one k-point, without spin. A cell counts as relaxed if no force is over 0.15 eV/Å. A learned potential proposes how the ions follow a strain or a field, and directions in which it slides are pinned. That can leave one cell's modulus a fifth too high. The moduli are Voigt's averages, an upper bound. Neighbours are counted within 1.32 times the cation's usual distance to its three nearest anions, and their means are over the cations. The mean bond length averages each kind of bond's median. The formation energy is from the elements' crystals and molecules, whose runs had their own cutoff and k-meshes, with no correction. The electrons' responses are plain r²SCAN's. The spectrum is of independent electrons on a finer mesh, with the empty bands raised by HSE06's shift. Tauc's line is fitted where α is 30,000 to 200,000 per cm, and no gap is given where it ends well below the cells' lowest transitions. The index is at 633 nm, from ε∞ in a finite field, with that spectrum's dispersion.", "check_against_measurements": {"summary": "Against measurements on dense films and bulk glasses of oxides and oxynitrides, this method's mean error, and its root-mean-square error in a change, were: density 1% low and 5% (45 cases); Young's modulus 18% low and 21% (29 cases); index 1% high and 3% (34 cases); dielectric constant κ 3% low and 37% (76 cases); Tauc gap 13% low and 23% (31 cases, and 1 with no value). Over amorphous materials of all sorts, they were 1% high and 2% for 50 bond lengths, and 1% high and 13% for 53 coordination numbers. No formation energy or thermal conductivity was compared.", "properties": {"density": {"bar": "met", "least_change_taken_as_resolved": "12%"}, "Young's modulus": {"bar": "missed, with an error in a change of 21% (23% among films), against a bar of 11% and 64% for predicting no change", "least_change_taken_as_resolved": "26%"}, "refractive index": {"bar": "missed, with an error in a change of 4.1% among films, against a bar of 3.5% and 19% for predicting no change", "least_change_taken_as_resolved": "7%"}, "dielectric constant κ": {"bar": "missed, with an error in a change of 37% (45% among films), against a bar of 15% and 90% for predicting no change", "least_change_taken_as_resolved": "57%"}, "Tauc gap": {"bar": "missed, with an error in a change of 23%, against a bar of 9% and 39% for predicting no change", "least_change_taken_as_resolved": "26%"}, "mean bond length": {"bar": "missed, with an error in a change of 2.7% among films, against a bar of 2% and 22% for predicting no change", "least_change_taken_as_resolved": "4%"}, "mean coordination number": {"bar": "missed, with an error in a change of 13% (15% among films), against a bar of 10% and 69% for predicting no change", "least_change_taken_as_resolved": "17%"}}}, "known_limit": "In the comparison with measurements, five of nine films with much La or Zr had a calculated κ of 1.6 to 1.8 times the measured one, though two of LaLuO₃ had a third too little. So a rise in κ that comes from adding either may not be real.", "atoms_in_the_cell": {"Hf": 2, "O": 66, "Si": 3, "Ti": 9, "Zr": 19}, "density_g_per_cm3": 4.996, "youngs_modulus_gpa": 110.612, "mean_coordination": 5.818, "mean_bond_length_angstrom": 2.04, "formation_energy_ev_per_atom": -3.488, "static_dielectric_constant": 21.877, "refractive_index": 2.168, "tauc_gap_ev": 4.505, "bulk_modulus_gpa": 101.886, "shear_modulus_gpa": 41.928, "electronic_dielectric_constant": 4.517, "hse06_gap_between_levels_at_gamma_ev": 4.593, "failures": [], "structure_from_the_learned_potential": {"cubic_cell_side_angstrom": 10.684, "positions_angstrom": {"Hf": [[4.319, 9.732, 4.304], [6.299, 3.03, 2.643]], "O": [[8.616, 9.257, 1.753], [6.99, 3.724, 0.774], [1.76, 9.722, 8.284], [0.808, 8.194, 2.86], [6.283, 2.735, 4.907], [4.11, 9.346, 6.354], [7.728, 8.051, 9.799], [7.176, 6.974, 1.408], [9.087, 6.646, 6.951], [8.254, 4.196, 5.868], [6.736, 6.191, 4.918], [9.643, 2.408, 7.44], [2.33, 1.541, 9.856], [1.17, 1.336, 4.393], [3.696, 0.894, 5.157], [2.365, 6.77, 0.008], [4.391, 2.589, 3.118], [5.852, 9.358, 1.081], [0.005, 4.28, 2.04], [10.172, 8.962, 10.437], [8.746, 10.072, 7.644], [9.622, 5.766, 4.189], [6.851, 1.1, 2.254], [8.168, 5.281, 9.738], [8.32, 1.013, 5.143], [6.575, 8.711, 6.89], [0.513, 7.496, 8.192], [8.041, 3.958, 3.14], [10.127, 3.131, 4.45], [6.106, 0.106, 4.552], [9.194, 8.936, 4.672], [2.382, 3.77, 8.705], [4.151, 7.837, 3.638], [4.886, 3.28, 9.572], [1.077, 0.633, 1.361], [0.495, 5.052, 6.946], [6.777, 8.516, 3.894], [9.658, 0.563, 2.893], [10.28, 0.67, 9.384], [2.214, 9.458, 4.793], [8.003, 0.6, 10.646], [4.568, 8.507, 8.962], [6.166, 10.607, 9.278], [2.593, 3.891, 4.757], [9.764, 2.293, 0.874], [4.583, 7.104, 1.319], [2.689, 9.284, 0.176], [4.257, 5.654, 5.905], [6.692, 4.875, 7.733], [5.226, 4.893, 3.093], [4.513, 1.078, 0.579], [2.282, 5.97, 2.754], [5.345, 5.821, 9.846], [7.659, 2.93, 8.909], [10.278, 3.989, 9.504], [3.957, 0.608, 7.911], [9.803, 6.352, 1.051], [0.268, 10.212, 6.199], [0.67, 7.332, 5.58], [1.452, 1.817, 7.07], [3.512, 4.275, 0.991], [2.976, 6.252, 8.16], [3.378, 10.066, 2.479], [4.214, 3.307, 7.002], [6.463, 0.988, 7.04], [2.148, 2.809, 2.494]], "Si": [[0.043, 6.597, 6.905], [6.724, 1.284, 5.493], [8.97, 4.295, 4.425]], "Ti": [[2.81, 0.34, 0.748], [3.742, 2.288, 8.586], [3.378, 4.407, 2.71], [6.506, 4.298, 9.7], [6.155, 0.308, 0.555], [5.329, 9.797, 7.725], [0.508, 8.876, 4.644], [2.876, 2.195, 4.173], [8.722, 7.812, 0.585]], "Zr": [[10.385, 9.453, 8.458], [0.673, 2.358, 8.92], [2.741, 4.697, 6.687], [2.534, 8.0, 9.075], [7.755, 7.76, 5.675], [0.249, 2.282, 2.608], [7.915, 0.911, 8.643], [9.805, 0.09, 0.807], [3.42, 5.137, 9.922], [10.295, 1.475, 5.761], [2.396, 10.661, 6.541], [5.878, 6.876, 2.998], [0.25, 6.16, 2.739], [5.884, 4.565, 5.976], [5.868, 7.757, 10.456], [7.953, 10.245, 3.464], [2.892, 8.02, 1.925], [9.163, 4.218, 0.585], [8.819, 4.387, 7.887]]}}, "structure_relaxed_by_dft": {"cubic_cell_side_angstrom": 10.676, "positions_angstrom": {"Hf": [[4.304, 9.718, 4.322], [6.289, 3.031, 2.641]], "O": [[8.619, 9.244, 1.729], [6.99, 3.723, 0.785], [1.763, 9.719, 8.279], [0.823, 8.193, 2.853], [6.27, 2.728, 4.891], [4.094, 9.345, 6.362], [7.723, 8.058, 9.785], [7.181, 6.979, 1.411], [9.086, 6.637, 6.946], [8.23, 4.186, 5.871], [6.732, 6.19, 4.927], [9.608, 2.399, 7.447], [2.321, 1.541, 9.856], [1.162, 1.309, 4.379], [3.694, 0.903, 5.161], [2.363, 6.767, 0.017], [4.381, 2.582, 3.111], [5.855, 9.375, 1.085], [10.67, 4.27, 2.068], [10.185, 8.939, 10.413], [8.73, 10.058, 7.621], [9.611, 5.756, 4.201], [6.838, 1.103, 2.249], [8.157, 5.305, 9.747], [8.311, 1.007, 5.117], [6.562, 8.714, 6.876], [0.531, 7.486, 8.167], [8.035, 3.941, 3.141], [10.112, 3.11, 4.452], [6.092, 0.092, 4.554], [9.198, 8.932, 4.648], [2.379, 3.758, 8.706], [4.147, 7.836, 3.641], [4.89, 3.302, 9.569], [1.075, 0.616, 1.363], [0.508, 5.042, 6.928], [6.794, 8.501, 3.881], [9.631, 0.577, 2.854], [10.264, 0.66, 9.353], [2.212, 9.466, 4.796], [8.002, 0.593, 10.629], [4.567, 8.504, 8.967], [6.169, 10.603, 9.267], [2.579, 3.873, 4.754], [9.796, 2.292, 0.83], [4.592, 7.105, 1.325], [2.693, 9.286, 0.183], [4.246, 5.64, 5.888], [6.676, 4.854, 7.746], [5.222, 4.883, 3.096], [4.511, 1.103, 0.547], [2.285, 5.96, 2.747], [5.342, 5.831, 9.859], [7.669, 2.938, 8.952], [10.273, 4.011, 9.492], [3.954, 0.607, 7.915], [9.804, 6.335, 1.056], [0.263, 10.197, 6.201], [0.671, 7.326, 5.552], [1.425, 1.825, 7.059], [3.506, 4.271, 0.991], [2.984, 6.241, 8.164], [3.378, 10.082, 2.488], [4.211, 3.297, 7.012], [6.471, 1.006, 7.038], [2.148, 2.795, 2.481]], "Si": [[0.051, 6.588, 6.881], [6.718, 1.28, 5.482], [8.958, 4.282, 4.432]], "Ti": [[2.817, 0.337, 0.783], [3.75, 2.273, 8.619], [3.376, 4.387, 2.716], [6.5, 4.325, 9.709], [6.152, 0.328, 0.544], [5.326, 9.786, 7.736], [0.499, 8.883, 4.63], [2.863, 2.177, 4.166], [8.733, 7.796, 0.57]], "Zr": [[10.375, 9.437, 8.428], [0.666, 2.372, 8.926], [2.736, 4.681, 6.684], [2.534, 7.996, 9.07], [7.757, 7.759, 5.669], [0.241, 2.271, 2.596], [7.933, 0.934, 8.624], [9.808, 0.081, 0.777], [3.414, 5.134, 9.92], [10.281, 1.471, 5.767], [2.387, 10.662, 6.545], [5.875, 6.872, 3.006], [0.254, 6.152, 2.751], [5.876, 4.551, 5.976], [5.875, 7.764, 10.46], [7.936, 10.242, 3.434], [2.89, 8.01, 1.922], [9.157, 4.222, 0.588], [8.799, 4.389, 7.891]]}}, "run_times": ["melt and quench on the learned potential PET-MAD-S 1.6 (with VASP's single points, to correct its pressure), 6 runs (99 to 102 atoms): 6,807 to 7,824 s each on 4 vCPUs (AMD EPYC).", "r²SCAN+rVV10 relaxation in VASP, 6 runs (99 to 102 atoms): 439 to 1,192 s each on 16 vCPUs (AMD EPYC).", "r²SCAN response to a field in VASP, 4 runs (99 to 102 atoms): 1,047 to 2,286 s each on 16 vCPUs (AMD EPYC, Intel Xeon).", "r²SCAN+rVV10 force constants in VASP, 4 runs (99 to 102 atoms): 703 to 932 s each on 16 vCPUs (AMD EPYC, Intel Xeon).", "r²SCAN+rVV10 elastic constants in VASP, 6 runs (99 to 102 atoms): 886 to 1,929 s each on 16 vCPUs (AMD EPYC, Intel Xeon).", "HSE06 levels in VASP, 4 runs (99 to 102 atoms): 291 to 383 s each on 16 vCPUs (AMD EPYC).", "r²SCAN optical spectrum in VASP, 4 runs (99 to 102 atoms): 557 to 1,411 s each on 16 vCPUs (AMD EPYC, Intel Xeon)."]}